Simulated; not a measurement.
{"formula": "Cd4SeS3", "space_group": "R3m", "property": "Seebeck coefficient against doping and temperature", "of": {"carriers": "holes"}, "method": {"name": "Boltzmann equation at a constant relaxation time, on HSE06's bands with spin–orbit coupling, as our own script fitted them to its levels and r²SCAN's", "program": "The DFT code and BoltzTraP2 26.3.1", "known_error": "In our only tests with gaps over 1 eV in r²SCAN, on three oxides and TiCoSb, whose gaps reach 2.2 eV, it fell short of all 14 measured coefficients, typically by a third. Our checks add no k-points between the lines that a note describes, so a value can occasionally be off by several times what they show, above all where many bands cross near an edge, as in a supercell."}, "notes": ["Each mass is that of one parabolic band with as many holes and the same conductivity or Seebeck coefficient.", "While one sign of carrier conducts, the coefficient depends on how the relaxation time changes with energy, and not on its length. The second set of values has scattering in proportion to the density of states, which in doped crystals missed measurements by more, nearly always falling short, and sometimes had the wrong sign.", "Doping only moves the Fermi level in the static crystal's bands, which is crude at 10²¹ per cm³. Phonon drag and polarons are left out, and whether the crystal can be so doped or so heated isn't calculated.", "The remaining notes are on the crystal's structure and ground state.", "The gap in r²SCAN+rVV10 is typically 20 to 30% too narrow, by our tests."], "caution": "Some of these results are doubtful; see the notes after them.", "structure": {"cell": {"a": 4.179, "c": 40.993}, "sites": [["Cd", "3a", 0, 0, 0], ["Cd", "3a", 0, 0, 0.2447], ["Cd", "3a", 0, 0, 0.4964], ["Cd", "3a", 0, 0, 0.7481], ["Se", "3a", 0, 0, 0.3091], ["S", "3a", 0, 0, 0.0617], ["S", "3a", 0, 0, 0.5582], ["S", "3a", 0, 0, 0.8099]], "relaxed_in": "r²SCAN+rVV10", "starting_structure": "a calculated one from the Alexandria database"}, "values": {"net_doping_per_cm3": [1e+18, 1e+19, 1e+20, 1e+21], "seebeck_coefficient_microvolt_per_K": {"300 K": [448, 251, 78, 33], "600 K": [533, 336, 156, 66], "900 K": [601, 404, 220, 98]}, "seebeck_coefficient_with_scattering_by_density_of_states_microvolt_per_K": {"300 K": [419, 223, 44, 21], "600 K": [488, 291, 103, 33], "900 K": [539, 342, 152, 45]}, "seebeck_coefficient_by_axis_microvolt_per_K": {"a": {"300 K": [448, 251, 78, 32], "600 K": [532, 336, 156, 62], "900 K": [599, 402, 217, 90]}, "c": {"300 K": [null, null, null, 108], "600 K": [null, null, null, 219], "900 K": [null, null, 466, 250]}}, "conductivity_over_relaxation_time_1e18_per_ohm_m_s": {"300 K": [0.045, 0.43, 3.2, 20], "600 K": [0.033, 0.32, 2.7, 20], "900 K": [0.027, 0.27, 2.4, 19]}, "conductivity_over_relaxation_time_by_axis_1e18_per_ohm_m_s": {"a": {"300 K": [0.067, 0.65, 4.8, 30], "600 K": [0.049, 0.48, 4.1, 29], "900 K": [0.04, 0.4, 3.6, 27]}, "c": {"300 K": [null, null, null, 0.9], "600 K": [null, null, null, 1.7], "900 K": [null, null, 0.083, 2.7]}}, "undoped_seebeck_coefficient_microvolt_per_K": {"900 K": -659}, "undoped_seebeck_coefficient_with_scattering_by_density_of_states_microvolt_per_K": {"900 K": -901}, "undoped_seebeck_coefficient_by_axis_microvolt_per_K": {"a": {"900 K": -532}, "c": {"900 K": -980}}, "undoped_conductivity_over_relaxation_time_1e18_per_ohm_m_s": {"900 K": 0.00019}, "undoped_conductivity_over_relaxation_time_by_axis_1e18_per_ohm_m_s": {"a": {"900 K": 0.00021}, "c": {"900 K": 0.00016}}, "undoped_carriers_of_each_sign_per_cm3": {"900 K": 1100000000000000.0}, "fermi_level_below_the_valence_band_top_eV": {"300 K": [-0.08, -0.02, 0.08, 0.35], "600 K": [-0.21, -0.09, 0.05, 0.34], "900 K": [-0.37, -0.19, 0.01, 0.32]}, "conductivity_mass_in_electron_masses": {"300 K": [0.63, 0.65, 0.87, 1.4], "600 K": [0.86, 0.87, 1.0, 1.4], "900 K": [1.0, 1.1, 1.2, 1.5]}, "seebeck_mass_in_electron_masses": {"300 K": [0.7, 0.69, 0.59, 1.1], "600 K": [0.68, 0.68, 0.7, 1.1], "900 K": [0.77, 0.77, 0.82, 1.2]}, "highest_power_factor_over_relaxation_time_1e10_W_per_m_K2_s": {"300 K": 3.2, "600 K": 9.2, "900 K": 18}, "doping_at_that_power_factor_per_cm3": {"300 K": 3e+19, "600 K": 7e+20, "900 K": 1e+21}, "seebeck_coefficient_at_that_power_factor_microvolt_per_K": {"300 K": 175, "600 K": 80, "900 K": 98}, "with_a_coefficient_of_at_least_100_microvolt_per_K": {"highest_power_factor_over_relaxation_time_1e10_W_per_m_K2_s": {"600 K": 7.8, "900 K": 18}, "doping_at_that_power_factor_per_cm3": {"600 K": 4e+20, "900 K": 9e+20}, "seebeck_coefficient_at_that_power_factor_microvolt_per_K": {"600 K": 101, "900 K": 101}}, "gap_of_these_bands_eV": 1.6}, "ground_state": {"method": "r²SCAN+rVV10", "program": "dft", "energy_above_hull_meV_per_atom": 7, "magnetic_order": "none"}, "notes_on_the_results": {"notes": ["The bands are r²SCAN's, corrected by a fit to HSE06's own levels at 38 k-points. Near the edges the fit misses a point that is left out of it by about 1 meV, on average.", "The bands have a gap of 1.60 eV, against a gap of 1.11 eV in r²SCAN with spin–orbit coupling.", "The sums count the calculated bands' states within 1.2 eV of the band edges, with BoltzTraP2's limit on the Fermi function's argument (fd._FD_XMAX) set to 60. For the second set, our script finds the mean squared velocity at each energy in bins of 0.005 meV, on up to eight randomly shifted k-meshes.", "BoltzTraP2 interpolated the bands from 414 k-points that symmetry leaves distinct, and misses further points near the edges by about 1 meV. The crystal's lattice planes lie up to 13.7 Å apart, so each k-point near a band edge was put on a line of 16 across the zone, at right angles to those planes. As a check, the sums were repeated with lines of half as many, and with a Fourier series that is smoother from one line to the next, each time with other random shifts. That changes the given tables of Seebeck coefficients and conductivities by 2% or less, with a coefficient's size taken as at least 86 μV/K and at most 500. The values along an axis are null wherever it conducts under 2% as well as the best, since the fit's errors of a few meV can exceed the bands' own dispersion along it.", "The undoped values hang on the gap, and the coefficient above all on the assumption that electrons and holes have the same relaxation time. At 900 K they hold only for a perfect crystal, since a real one's defects can outnumber so few carriers. At 300 and 600 K so few carriers cross the gap that they aren't given.", "The values without an axis are for grains of all orientations side by side. It can conduct under 5% as well along c as it does at best, so the coefficient there is of little use.", "The highest power factor is sought among the dopings of 10¹⁷ to 10²¹ per cm³ that give the coefficient the carriers' own sign, and leave the Fermi level within 0.5 eV of the gap. At 900 K it is still rising at one of those limits. At 600 and 900 K its coefficient is under 100 μV/K in size, so the carriers' own conduction of heat would leave a poor thermoelectric.", "The remaining notes are on the crystal's structure and ground state.", "Another structure of this formula, one from Alexandria in space group Pmn2_1, lies 5 meV per atom below the crystal."]}, "run_times": {"this_property": ["r²SCAN single point, 2 runs (8 atoms): 6 s (64 k-points) and 13 s (196 k-points) on 4 vCPUs (AMD EPYC).", "r²SCAN single point with band energies, 2 runs (8 atoms, 64 k-points): 8 s (bands at 7 k-points) and 15 s (bands at 41 k-points) on 4 vCPUs (AMD EPYC).", "r²SCAN+SOC single point with band energies, 6 runs (8 atoms, 64 k-points): from 16 s (bands at 24 k-points) to 46 s (bands at 116 k-points) on 16 vCPUs, summing to 3.3 min.", "r²SCAN+SOC single point with band energies, 2 runs (8 atoms, 64 k-points): 19 s (bands at 4 k-points) and 27 s (bands at 3 k-points) on 4 vCPUs (AMD EPYC).", "Gaussian-process model of a hybrid's correction to the bands, 3 runs: 2 s each on 4 vCPUs (AMD EPYC), summing to 6 s.", "HSE06+SOC single point with band energies, 2 runs (8 atoms, 16 k-points, light settings): 2.5 min (bands at 15 k-points) and 3.5 min (bands at 19 k-points) on 16 vCPUs (AMD EPYC).", "BoltzTraP2, band interpolation and Boltzmann transport, 3 runs (8 atoms): from 16 s to 22 s (both of those: 20 bands, 414 irreducible k-points) on 4 vCPUs (AMD EPYC), summing to 55 s.", "Together these used 2.6 vCPU-hours."]}}